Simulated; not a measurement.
{"formula": "Y3Pd4As4", "space_group": "Immm", "property": "orbital make-up of the electronic states", "method": {"name": "r²SCAN, with Löwdin's projections of the states", "program": "our DFT code", "known_error": "In our tests on 61 crystals, our DFT code and VASP agreed within 0.05 eV on a centre and 1 point on a share nine times in ten, but another choice of orbitals often changes a share by 10 to 60% of itself, and typically moves a centre by 0.1 eV, or by 0.3 for an early metal's d and 0.7 for a metal's p."}, "notes": ["Our DFT code projects the states on free atoms' orbitals, made orthogonal by Löwdin's method, and our own script averages over energy, so counts and shares are approximate.", "A shell's centre is the mean energy of the middle 80% of its filled states, over all its element's atoms, and its marks are the means around their 10% and 90% points. Its count includes its share of the bonds, so a formally empty shell has one too.", "Energies are from the Fermi level, and states are counted down to −12 eV, or −17 for Y 4d, As 4s and As 4p. A shell may have gaps between its marks, so its centre is a mean and needn't be a level. Weight in a distant band can pull a mark far out, and the centre too.", "Densities of states are of both spins, and are converged to about 5%, except beside narrow peaks and in dips. Those at the Fermi level are averaged over about 0.1 eV, so beside a steep edge they take in its tail.", "The rest of the states lies in shells that aren't named, such as most elements' outer s, or in no orbital, as between the atoms. Most metals' empty p shells aren't projected on, so their neighbours' counts and shares take in part of that weight.", "The d shell of Y is wide enough to take in part of the neighbours' states, so its weight in the filled states and at the Fermi level can be too high."], "structure": {"cell": {"a": 4.156, "b": 7.138, "c": 13.94}, "sites": [["Y", "2a", 0, 0, 0], ["Y", "4j", 0.5, 0, 0.3716], ["Pd", "8l", 0, 0.2999, 0.3272], ["As", "4h", 0, 0.2003, 0.5], ["As", "4i", 0, 0, 0.2157]], "relaxed_in": "r²SCAN", "starting_structure": "a calculated one from the Alexandria database"}, "values": {"filled_shells": {"Y 4d": {"electrons_per_atom": 2.1, "centre_eV": -3.12, "lower_mark_eV": null, "upper_mark_eV": -0.6}, "Pd 4d": {"electrons_per_atom": 9.2, "centre_eV": -3.47, "lower_mark_eV": -5.3, "upper_mark_eV": -1.6}, "As 4s": {"electrons_per_atom": 1.5, "centre_eV": -11.9, "lower_mark_eV": -12.6, "upper_mark_eV": -7.3}, "As 4p": {"electrons_per_atom": 3.7, "centre_eV": -3.94, "lower_mark_eV": -6.0, "upper_mark_eV": -1.0}}, "states_at_the_fermi_level_per_eV_per_atom": 0.28, "mean_states_per_eV_per_atom_in_ranges_from_the_fermi_level": {"−1.5 to 0 eV": 0.46, "−0.3 to 0 eV": 0.33, "0 to 0.3 eV": 0.35, "0 to 1.5 eV": 0.33}, "shares_at_the_fermi_level_percent": {"As 4p": 33, "Pd 4d": 30, "Y 4d": 27, "As 4s": 4, "the rest": 6}, "states_at_the_fermi_level_per_eV_per_atom_of_its_element": {"Y 4d": 0.28, "Pd 4d": 0.23, "As 4s": 0.028, "As 4p": 0.25}}, "ground_state": {"method": "r²SCAN", "program": "our DFT code", "energy_above_hull_meV_per_atom": 34, "magnetic_order": "none"}, "notes_on_the_results": {"notes": ["Part of Y 4d lies far down, among the s bands, which pull its lower mark down to −9.0 eV, so that isn't given as a value.", "Within 1.5 eV of the Fermi level the density of states, per eV and atom and averaged over about 0.1 eV, is highest (0.71) at +1.45 eV. Within 1.5 eV of the Fermi level it is lowest (0.19) at +1.00 eV."]}, "run_times": {"this_property": ["Our DFT code, r²SCAN single point with density of states (11 atoms, 9×9×9 k-mesh, 17×17×17 k-mesh for the density of states): 76 s on 16 vCPUs (AMD EPYC)."]}}